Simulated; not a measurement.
{"formula": "Pr4Bi3", "space_group": "I-43d", "property": "relaxed structure and formation energy", "method": {"name": "r²SCAN+rVV10", "program": "our DFT code", "known_error": "On compounds with a large volume per atom in our tests, it missed measured formation enthalpies by 0.06 eV per atom and volumes by 1.7% on average. Its competing phases and elements may have used one too. Put on one zero, their energies agreed within 0.13 meV per atom in nine of ten, but about one magnetic run in fifty ended in another state."}, "notes": ["A learned potential took the relaxation's first steps, and DFT finished it. No distortion of lower symmetry was looked for, except any that an order of spins or orbitals brings, so the crystal may be unstable against one.", "The hull is built from a list of measured and predicted phases of these elements, in the same method. Most of those were relaxed by a learned potential and then loosely by DFT, which in a few left the potential's cell as it was.", "The states at the Fermi level are averaged over about 0.1 eV.", "The formation energy is relative to double hcp Pr and rhombohedral Bi.", "Our list of phases has no other structure of this formula, so none was compared.", "Pr is calculated as trivalent, with its 4f electrons held in the core, so their moment and levels are left out. Its PAW file is pslibrary's, regenerated with an added f projector that was set by agreement with VASP.", "Holding 4f in the core leaves false steps in formation energy from one lanthanide to the next. The energy above the hull mostly cancels these steps. A frozen 4f shell overstates the lanthanides' contraction. In our r²SCAN tests against measured cells, insulators' volumes were typically 2% too large with Pr or Nd and 1 to 2% too small with Dy to Tm, against 0.5% too large with Y, La or Lu.", "Its values with spin–orbit coupling are our DFT code's without it, plus the changes that VASP finds in r²SCAN, since our DFT code can't add it with our PAW files that hold 4f electrons in the core."], "caution": "Some of these results are doubtful; see the notes after them.", "values": {"formation_energy_eV_per_atom": -1.057, "energy_above_hull_meV_per_atom": 23, "band_gap_eV": 0.0, "states_at_fermi_level_per_eV_per_atom": 0.84, "unenhanced_sommerfeld_coefficient_mJ_per_K2_per_mol_of_atoms": 1.98, "density_g_per_cm3": 8.61, "volume_Å3_per_atom": 32.79, "magnetic_order_without_4f_moments": "ferromagnetic", "kind_of_order_is_decided_in_this_method": true, "net_moment_without_4f_moments_μB_per_formula_unit": 2.37, "formation_energy_with_spin_orbit_eV_per_atom": -1.032, "band_gap_with_spin_orbit_eV": 0.0, "states_at_fermi_level_with_spin_orbit_per_eV_per_atom": 0.88, "dimensions_of_bonding": 3, "is_polar": false, "nearest_neighbours_Å": {"Pr–Bi": 3.24}, "neighbours": {"Pr": "6 Bi (3 at 3.24 and 3 at 3.50 Å) and 3 Pr at 3.75 Å", "Bi": "8 Pr (4 at 3.24 and 4 at 3.50 Å)"}, "lowest_mixture_of_other_formulas": [{"formula": "Pr5Bi3", "space_group": "P6_3/mcm", "share_of_atoms": 0.571, "formation_energy_eV_per_atom": -0.975, "structure_is_from": "the Materials Project"}, {"formula": "PrBi", "space_group": "Fm-3m", "share_of_atoms": 0.429, "formation_energy_eV_per_atom": -1.219, "structure_is_from": "the Materials Project"}], "energy_above_that_mixture_meV_per_atom": 23}, "structure": {"cell": {"a": 9.72}, "sites": [["Pr", "16c", 0.0708, 0.0708, 0.0708], ["Bi", "12a", 0.375, 0, 0.25]], "relaxed_in": "r²SCAN+rVV10", "before_relaxation": {"source": "a calculated one from the Materials Project", "space_group": "I-43d", "cell": {"a": 9.755}, "sites": [["Pr", "16c", 0.0707, 0.0707, 0.0707], ["Bi", "12a", 0.375, 0, 0.25]]}}, "notes_on_the_results": {"notes": ["The values with spin–orbit coupling rest on a further run, with no atom moved and the spins started along c. All the others leave it out. In our tests on four compounds of Pb, formation energies lay 0.12 eV per atom below measured enthalpies on average without the coupling, and 0.03 below with it. The coupling's change in the states at the Fermi level is from a coarse mesh of k-points, which in our tests left it up to 0.06 per eV per atom off.", "Its only moments lie outside the 4f shells of Pr. The real crystal's order would be set by the 4f moments, which are left out.", "The relaxed crystal is itself among the listed phases, one from the Materials Project, and the Materials Project or the COD lists a sample in its space group.", "DFT often gives a metal weak moments, outside its 4f shells, that the real one lacks, so this one's may not be real."]}, "run_times": {"relaxation_and_ground_state": ["Our DFT code, r²SCAN+rVV10 single point, 4 runs (14 atoms): from 15 s (5×5×5 k-mesh, light settings) to 74 s (108 k-points, spin-polarised, light settings) on 4 vCPUs (AMD EPYC), summing to 2.3 min.", "Our DFT code, r²SCAN+rVV10 single point, 7 runs (spin-polarised): from 15 s to 72 s (both of those: 14 atoms, 5×5×5 k-mesh, light settings) on 16 vCPUs (AMD EPYC), summing to 4.2 min.", "Our DFT code, r²SCAN+rVV10 relaxation, 2 runs (14 atoms, 5×5×5 k-mesh): 11 s (4 steps) and 24 s (spin-polarised, 3 steps) on 16 vCPUs (AMD EPYC).", "Our DFT code, r²SCAN+rVV10 single point with band energies, 4 runs (14 atoms, 6×6×6 k-mesh, spin-polarised): from 28 s (bands at 2 k-points) to 50 s (bands at 29 k-points) on 16 vCPUs (AMD EPYC), summing to 2.5 min."]}}